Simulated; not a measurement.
{"formula": "CaGa2P2", "space_group": "P6_3/mmc", "property": "Seebeck coefficient against doping and temperature", "of": {"carriers": "holes"}, "method": {"name": "Boltzmann equation at a constant relaxation time, on HSE06's bands with spin–orbit coupling, as our own script fitted them to its levels and r²SCAN's", "program": "The DFT code and BoltzTraP2 26.3.1", "known_error": "In our tests on 16 doped crystals with gaps under 1 eV in r²SCAN, it missed 66 measured coefficients by 20 μV/K in the median, and nine in ten by under 70. Our checks add no k-points between the lines that a note describes, so a value can occasionally be off by several times what they show, above all where many bands cross near an edge, as in a supercell."}, "notes": ["Each mass is that of one parabolic band with as many holes and the same conductivity or Seebeck coefficient. Those are of the holes alone, and count the undoped crystal's own among them.", "The values without an axis are for grains of all orientations side by side.", "While one sign of carrier conducts, the coefficient depends on how the relaxation time changes with energy, and not on its length. The second set of values has scattering in proportion to the density of states, which in doped crystals missed measurements by more, nearly always falling short, and sometimes had the wrong sign.", "The highest power factor is sought among the dopings of 10¹⁷ to 10²¹ per cm³ that give the coefficient the carriers' own sign, and leave the Fermi level within 0.5 eV of the gap.", "Doping only moves the Fermi level in the static crystal's bands, which is crude at 10²¹ per cm³. Phonon drag and polarons are left out, and whether the crystal can be so doped or so heated isn't calculated."], "caution": "Some of these results are doubtful; see the notes after them.", "structure": {"cell": {"a": 3.84, "c": 16.398}, "sites": [["Ca", "2a", 0, 0, 0], ["Ga", "4f", "1/3", "2/3", 0.1754], ["P", "4f", "1/3", "2/3", 0.6155]], "relaxed_in": "r²SCAN", "starting_structure": "a calculated one from the Materials Project"}, "values": {"net_doping_per_cm3": [1e+18, 1e+19, 1e+20, 1e+21], "seebeck_coefficient_microvolt_per_K": {"300 K": [312, 135, 39, null], "600 K": [404, 215, 76, null], "900 K": [310, 267, 110, null]}, "seebeck_coefficient_with_scattering_by_density_of_states_microvolt_per_K": {"300 K": [263, 94, 16, null], "600 K": [348, 161, 35, null], "900 K": [374, 208, 56, null]}, "seebeck_coefficient_by_axis_microvolt_per_K": {"a": {"300 K": [313, 137, 40, null], "600 K": [406, 218, 79, null], "900 K": [133, 268, 114, null]}, "c": {"300 K": [312, 134, 39, null], "600 K": [403, 213, 75, null], "900 K": [424, 266, 107, null]}}, "conductivity_over_relaxation_time_1e18_per_ohm_m_s": {"300 K": [0.14, 1.4, 10, null], "600 K": [0.13, 1.2, 10, null], "900 K": [0.16, 1.2, 9.8, null]}, "conductivity_over_relaxation_time_by_axis_1e18_per_ohm_m_s": {"a": {"300 K": [0.067, 0.65, 5.3, null], "600 K": [0.062, 0.61, 5.2, null], "900 K": [0.094, 0.57, 5.0, null]}, "c": {"300 K": [0.29, 2.8, 21, null], "600 K": [0.26, 2.5, 20, null], "900 K": [0.29, 2.3, 19, null]}}, "undoped_seebeck_coefficient_microvolt_per_K": {"600 K": 64, "900 K": 11}, "undoped_seebeck_coefficient_with_scattering_by_density_of_states_microvolt_per_K": {"600 K": 604, "900 K": 405}, "undoped_seebeck_coefficient_by_axis_microvolt_per_K": {"a": {"600 K": -367, "900 K": -303}, "c": {"600 K": 603, "900 K": 417}}, "undoped_conductivity_over_relaxation_time_1e18_per_ohm_m_s": {"600 K": 0.0049, "900 K": 0.1}, "undoped_conductivity_over_relaxation_time_by_axis_1e18_per_ohm_m_s": {"a": {"600 K": 0.0041, "900 K": 0.086}, "c": {"600 K": 0.0066, "900 K": 0.13}}, "undoped_carriers_of_each_sign_per_cm3": {"600 K": 2.3e+16, "900 K": 5.2e+17}, "fermi_level_below_the_valence_band_top_eV": {"300 K": [-0.03, 0.06, 0.27, null], "600 K": [-0.11, 0.02, 0.26, null], "900 K": [-0.21, -0.03, 0.24, null]}, "conductivity_mass_in_electron_masses": {"300 K": [0.2, 0.21, 0.27, null], "600 K": [0.22, 0.23, 0.28, null], "900 K": [0.24, 0.24, 0.29, null]}, "seebeck_mass_in_electron_masses": {"300 K": [0.24, 0.24, 0.28, null], "600 K": [0.25, 0.25, 0.28, null], "900 K": [0.26, 0.26, 0.29, null]}, "highest_power_factor_over_relaxation_time_1e10_W_per_m_K2_s": {"300 K": 2.5, "600 K": 6.6, "900 K": 12}, "doping_at_that_power_factor_per_cm3": {"300 K": 9e+18, "600 K": 3e+19, "900 K": 7e+19}, "seebeck_coefficient_at_that_power_factor_microvolt_per_K": {"300 K": 140, "600 K": 134, "900 K": 133}, "gap_of_these_bands_eV": 0.76}, "ground_state": {"method": "r²SCAN", "program": "dft", "energy_above_hull_meV_per_atom": 0, "magnetic_order": "none"}, "notes_on_the_results": {"notes": ["The bands are r²SCAN's, corrected by a fit to HSE06's own levels at 37 k-points. Near the edges the fit misses a point that is left out of it by about 4 meV, on average.", "The bands have a gap of 0.76 eV, against a gap of 0.45 eV in r²SCAN with spin–orbit coupling. HSE06 was made self-consistent on a thin k-mesh, which can widen a narrow gap by about 0.05 eV.", "The sums count the calculated bands' states within 1.2 eV of the band edges, with BoltzTraP2's limit on the Fermi function's argument (fd._FD_XMAX) set to 60. For the second set, our script finds the mean squared velocity at each energy in bins of 0.005 meV, on up to eight randomly shifted k-meshes.", "BoltzTraP2 interpolated the bands from 241 k-points that symmetry leaves distinct, and misses further points near the edges by about 1 meV. The crystal's lattice planes lie up to 16.4 Å apart, so each k-point near a band edge was put on a line of 12 across the zone, at right angles to those planes. As a check, the sums were repeated with lines of half as many, and with a Fourier series that is smoother from one line to the next, each time with other random shifts. That changes the given tables of Seebeck coefficients and conductivities by 4% or less, with a coefficient's size taken as at least 86 μV/K and at most 500.", "The undoped crystal's own electrons and holes change the coefficient by 10 μV/K or more up to 10¹⁸ per cm³ at 900 K, and the second set's often at heavier doping and lower temperature too. Those values hang on the gap, and on giving electrons and holes the same relaxation time.", "The undoped values hang on the gap, and the coefficient above all on the assumption that electrons and holes have the same relaxation time. At 600 K they hold only for a perfect crystal, since a real one's defects can outnumber so few carriers. At 300 K so few carriers cross the gap that they aren't given.", "A null Seebeck coefficient at one doping is where the Fermi level would lie over 0.5 eV beyond the gap, which wasn't calculated.", "The remaining notes are on the crystal's structure and ground state.", "In r²SCAN, a gap as narrow as this crystal's is often half the real one, or less."]}, "run_times": {"this_property": ["r²SCAN+SOC single point with band energies, 6 runs (10 atoms, 128 k-points): from 8 s (bands at 3 k-points) to 27 s (bands at 88 k-points) on 16 vCPUs (AMD EPYC), summing to 89 s.", "Gaussian-process model of a hybrid's correction to the bands, 3 runs: 1 s each on 4 vCPUs (Intel Xeon), summing to 3 s.", "HSE06+SOC single point with band energies, 2 runs (10 atoms, 25 k-points, light settings): 1.8 min (bands at 14 k-points) and 1.9 min (bands at 18 k-points) on 16 vCPUs (AMD EPYC).", "r²SCAN+SOC single point with band energies (10 atoms, 128 k-points, bands at 93 k-points): 37 s on 16 vCPUs (Intel Xeon).", "BoltzTraP2, band interpolation and Boltzmann transport, 3 runs (10 atoms, 8 bands): from 10 s (193 irreducible k-points) to 13 s (241 irreducible k-points) on 4 vCPUs (AMD EPYC), summing to 33 s.", "Together these used 95 vCPU-minutes."]}}